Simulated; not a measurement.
{"formula": "ScZrFe2", "space_group": "P4/mmm", "property": "magnetic ordering temperature, exchange couplings and magnons", "method": {"name": "r²SCAN linear response, with a classical Monte Carlo", "program": "The DFT code and UppASD 6.0.2"}, "notes": ["The spins are turned slightly, with all the electrons free to relax, and the energy is mapped on E = −Σ J e·e over pairs of unit vectors, so a positive J favours parallel spins.", "The Curie–Weiss temperature is much rougher than an ordering temperature, and can have the wrong sign where couplings compete.", "A coupling's neighbours are the number of such pairs that an atom of its first site has, on average.", "The remaining notes are on the crystal's structure and ground state.", "r²SCAN puts the magnetic metals Cr, Fe and Co too low in energy beside many of their compounds, so one that has been made can seem unstable, most of all where that element is among its competing phases.", "r²SCAN can give a metal moments that are too large, or that the real one lacks, and can choose the wrong order."], "caution": "Some of these results are doubtful; see the notes after them.", "structure": {"cell": {"a": 3.287, "c": 6.318}, "sites": [["Sc", "1a", 0, 0, 0], ["Zr", "1b", 0, 0, 0.5], ["Fe", "2h", 0.5, 0.5, 0.2678]], "relaxed_in": "r²SCAN", "starting_structure": "a calculated one from the Alexandria database"}, "values": {"curie_temperature_K": 761, "mean_field_temperature_K": 1230, "curie_weiss_temperature_K": 1230, "model_keeps_the_order": true, "magnon_bandwidth_meV": 904, "spin_wave_stiffness_meV_Å2": 1010, "exchange_stiffness_pJ_per_m": 16, "mean_spins_with_what_they_induce_μB": {"Fe": 1.37}, "chief_couplings": [{"pair": "Fe–Fe", "distance_Å": 2.93, "neighbours": 1, "J_meV": 114.9}, {"pair": "Fe–Fe", "distance_Å": 3.29, "neighbours": 4, "J_meV": 48.3}, {"pair": "Fe–Fe", "distance_Å": 3.38, "neighbours": 1, "J_meV": 35.8}, {"pair": "Fe–Fe", "distance_Å": 4.65, "neighbours": 4, "J_meV": -6.8}, {"pair": "Fe–Fe", "distance_Å": 6.32, "neighbours": 2, "J_meV": 13.4}, {"pair": "Fe–Fe", "distance_Å": 6.57, "neighbours": 4, "J_meV": 11.3}]}, "ground_state": {"method": "r²SCAN", "program": "dft", "energy_above_hull_meV_per_atom": 203, "magnetic_order": "ferrimagnetic", "kind_of_order_is_decided_in_this_method": false}, "notes_on_the_results": {"notes": ["In this calculation it is a metal. The moments on Sc (0.72 μB) and Zr (0.88 μB) count as induced, and not as spins. Induced moments are by Hirshfeld's partitioning.", "All of one atom's couplings add up to: Fe +318 meV. The model fades them out between 12 and 24 Å, and each sum is of the faded ones, though the chief couplings are given whole.", "In the model this order is stable against every small turn, so no spiral, canting or other order lies lower.", "Couplings that oppose this order cancel 32% of those that favour it. The Monte Carlo's figure is sensitive to errors in that share.", "The magnons are from linear spin-wave theory without anisotropy. Their stiffness is the geometric mean of three principal values that run from 920 to 1200 meV Å². The higher magnons would be broadened by the electrons' spin flips.", "The response is on a k-mesh of 1,800 points, with a smearing of 0.1 eV.", "A metal's distant couplings converge slowly. In our test on 142 metals of up to 16 atoms, by the force theorem, a k-mesh 1.5 times as fine, with the couplings faded out by 36 Å, changed the mean-field temperature by a median 1%. It changed those stiffnesses and magnon speeds that we would give as values by a median 3%, and one in ten by over 14%, and it reversed the order's stability against small turns in 9 of the metals.", "The remaining notes are on the crystal's structure and ground state.", "The magnetic order is undecided, since the lowest states are too close to rank with confidence."]}, "run_times": {"this_property": ["r²SCAN single point (4 atoms, 192 k-points, spin-polarised, light settings): 7 s on 4 vCPUs (Intel Xeon).", "r²SCAN single point with exchange couplings (4 atoms, 1,800 k-points, spin-polarised): 14 min on 4 vCPUs (Intel Xeon).", "UppASD, classical Heisenberg Monte Carlo temperature scan with the model's ground state and spin waves (2 spins and 1,714 couplings per cell, supercells of some thousands of spins): 9.4 min on 4 vCPUs (AMD EPYC).", "Together these used 92 vCPU-minutes."]}}